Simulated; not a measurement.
{"formula": "Sr3Al2", "space_group": "Cmmm", "property": "Bader charges", "method": {"name": "r²SCAN, with Bader's analysis of the density", "program": "our DFT code", "known_error": "In our tests on over 100 crystals, our DFT code's and VASP's mean charges of an element differed by 0.01 e in the median, and by about 0.3 e at most, in perchlorates, where our DFT code's match a calculation with all the electrons."}, "notes": ["A Bader charge is not an oxidation state: in a salt it's usually smaller, and in an alloy it also counts how the atoms share the space.", "Our own script averages the atoms' charges, and gives any maximum of the density on a bond between two like atoms of a non-metal or metalloid to those atoms.", "Electrons between the atoms, as in an electride, count as an atom's unless the density has a maximum there."], "caution": "Some of these results are doubtful; see the notes after them.", "values": {"mean_charges_e": {"Sr": null, "Al": -1.35}, "mean_basin_volumes_Å3": {"Sr": null, "Al": 43.5}, "electrons_outside_the_atoms_per_formula_unit": null}, "structure": {"cell": {"a": 4.568, "b": 16.883, "c": 4.984}, "sites": [["Sr", "2a", 0, 0, 0], ["Sr", "4j", 0, 0.3482, 0.5], ["Al", "4i", 0, 0.2094, 0]], "relaxed_in": "r²SCAN", "starting_structure": "a calculated one from the Alexandria database"}, "ground_state": {"method": "r²SCAN", "program": "our DFT code", "energy_above_hull_meV_per_atom": null, "magnetic_order": "ferromagnetic", "kind_of_order_is_decided_in_this_method": false}, "notes_on_the_results": {"notes": ["The density has maxima away from the nuclei, whose electrons belong to no atom.", "Some are so faint that a small change of the density could remove them. Sr has +1.00 e with them and about +0.90 without, so its charge is not settled.", "For the same reason we give no value for the electrons outside the atoms or Sr's mean volume.", "The basins leave out 4% of the cell, where the density is under 0.001 electrons per bohr³ or belongs to no atom.", "The remaining notes are on the crystal's structure and ground state.", "Learned potentials relaxed some other structures of this formula and put them higher, and DFT didn't calculate them, so one may still be lower.", "The magnetic order is undecided, since a rougher run with opposed spins, which are slight within the atomic spheres, ended near or below parallel spins and wasn't followed up. DFT often gives a metal weak moments that the real one lacks, so this one's may not be real."]}, "run_times": {"this_property": ["Our DFT code, r²SCAN single point with Bader charges (5 atoms, 450 k-points, spin-polarised): 34 s on 16 vCPUs (Intel Xeon)."]}}